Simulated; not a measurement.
{"formula": "LaCu5Si3", "space_group": "Cmcm", "property": "Bader charges", "method": {"name": "r²SCAN, with Bader's analysis of the density", "program": "our DFT code", "known_error": "In our tests on over 100 crystals, our DFT code's and VASP's mean charges of an element differed by 0.01 e in the median, and by about 0.3 e at most, in perchlorates, where our DFT code's match a calculation with all the electrons."}, "notes": ["Sites are numbered by element in the order of the structure's list, and are given only where an element's atoms differ by 0.05 e or more.", "A Bader charge is not an oxidation state: in a salt it's usually smaller, and in an alloy it also counts how the atoms share the space.", "Our own script averages the atoms' charges, and gives any maximum of the density on a bond between two like atoms of a non-metal or metalloid to those atoms.", "Electrons between the atoms, as in an electride, count as an atom's unless the density has a maximum there."], "structure": {"cell": {"a": 3.847, "b": 11.991, "c": 11.832}, "sites": [["La", "4c", 0, 0.1672, 0.25], ["Cu", "4a", 0, 0, 0], ["Cu", "8f", 0, 0.1936, 0.5619], ["Cu", "8f", 0, 0.4462, 0.1487], ["Si", "4c", 0, 0.8826, 0.25], ["Si", "8f", 0, 0.3856, 0.5424]], "relaxed_in": "r²SCAN", "starting_structure": "a calculated one from the Alexandria database"}, "values": {"mean_charges_e": {"La": 1.54, "Cu": -0.18, "Si": -0.21}, "charges_of_unlike_sites_e": {"Cu1": -0.11, "Cu2": -0.18, "Cu3": -0.23, "Si1": -0.24, "Si2": -0.19}, "mean_basin_volumes_Å3": {"La": 21.9, "Cu": 13.2, "Si": 16.2}}, "ground_state": {"method": "r²SCAN", "program": "our DFT code", "energy_above_hull_meV_per_atom": 50, "magnetic_order": "none"}, "run_times": {"this_property": ["Our DFT code, r²SCAN single point with Bader charges (18 atoms, 324 k-points): 22 s on 16 vCPUs (AMD EPYC)."]}}